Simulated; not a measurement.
{"formula": "Na2PdH6", "space_group": "Fm-3m", "property": "band gap", "method": {"name": "HSE06, without phonons or spin–orbit coupling, but for the values that name the coupling", "program": "dft", "known_error": "In our tests on nine compounds of Pd, Pt or Ir without moments, none an oxide, fluoride or chloride, HSE06 missed the measured gap by 0.3 eV on average, either way."}, "notes": ["HSE06's band edges were sought on its k-mesh, at points where the ground state's bands lie at or near their edges, and where its own levels pointed to a narrower gap. So a place that symmetry doesn't fix is usually taken from those bands, and is only rough.", "Coordinates of k are in the reciprocal axes of the conventional cell."], "values": {"band_gap_eV": 3.85, "gap_type": "indirect", "valence_top_at": "near k = (0.4, 0.4, 0.05)", "conduction_bottom_at": "X", "least_direct_gap_eV": 4.7, "least_direct_gap_at": "X", "band_gap_with_spin_orbit_eV": 3.84}, "structure": {"cell": {"a": 7.268}, "sites": [["Na", "8c", 0.25, 0.25, 0.25], ["Pd", "4a", 0, 0, 0], ["H", "24e", 0.2233, 0, 0]], "relaxed_in": "r²SCAN", "starting_structure": "a calculated one from the Alexandria database"}, "ground_state": {"method": "r²SCAN", "program": "dft", "energy_above_hull_meV_per_atom": 0, "band_gap_eV": 3.24, "magnetic_order": "none"}, "notes_on_the_results": {"notes": ["The gap with spin–orbit coupling is HSE06's, less the 0.01 eV that the coupling takes from the gap in r²SCAN on this structure."]}, "run_times": {"this_property": ["HSE06 single point with band energies (9 atoms, 4×4×4 k-mesh, bands at 1 k-point): 5 s on 16 vCPUs (AMD EPYC).", "r²SCAN+SOC single point with band energies (9 atoms, 5×5×5 k-mesh, with a search for the band edges over many further k-points): 3 s on 16 vCPUs (AMD EPYC).", "Together these used 2.1 vCPU-minutes.", "Of these, the runs added for a study of the band edges with spin–orbit coupling (methods run: r²SCAN+SOC) used 48 vCPU-seconds.", "A calculation may also rest on runs that weren't added for it."]}}